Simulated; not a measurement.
{"formula": "HfZr2N", "space_group": "Immm", "property": "orbital make-up of the electronic states", "method": {"name": "r²SCAN, with Löwdin's projections of the states", "program": "our DFT code", "known_error": "In our tests on 61 crystals, our DFT code and VASP agreed within 0.05 eV on a centre and 1 point on a share nine times in ten, but another choice of orbitals often changes a share by 10 to 60% of itself, and typically moves a centre by 0.1 eV, or by 0.3 for an early metal's d and 0.7 for a metal's p."}, "notes": ["Our DFT code projects the states on free atoms' orbitals, made orthogonal by Löwdin's method, and our own script averages over energy, so counts and shares are approximate.", "A shell's centre is the mean energy of the middle 80% of its filled states, over all its element's atoms, and its marks are the means around their 10% and 90% points. Its count includes its share of the bonds, so a formally empty shell has one too.", "What a shell has below the lowest energy that is counted, as in the 2s bands of N, O and F, is left out, so its count can be short.", "Energies are from the Fermi level, and states are counted down to −12 eV. A shell may have gaps between its marks, so its centre is a mean and needn't be a level. Weight in a distant band can pull a mark far out, and the centre too.", "Densities of states are of both spins, and are converged to about 5%, except beside narrow peaks and in dips. Those at the Fermi level are averaged over about 0.1 eV, so beside a steep edge they take in its tail.", "The rest of the states lies in shells that aren't named, such as most elements' outer s, or in no orbital, as between the atoms. Most metals' empty p shells aren't projected on, so their neighbours' counts and shares take in part of that weight.", "These states are calculated without spin–orbit coupling, which would split Hf 5d."], "caution": "The crystal's structure or ground state is in some doubt; see the notes after the results.", "values": {"filled_shells": {"Hf 5d": {"electrons_per_atom": 2.7, "centre_eV": -2.02, "lower_mark_eV": -5.4, "upper_mark_eV": -0.5}, "Zr 4d": {"electrons_per_atom": 2.9, "centre_eV": -1.77, "lower_mark_eV": -5.2, "upper_mark_eV": -0.4}, "N 2p": {"electrons_per_atom": 4.1, "centre_eV": -5.11, "lower_mark_eV": -6.1, "upper_mark_eV": -3.2}}, "states_at_the_fermi_level_per_eV_per_atom": 0.45, "mean_states_per_eV_per_atom_in_ranges_from_the_fermi_level": {"−1.5 to 0 eV": 0.83, "−0.3 to 0 eV": 0.55, "0 to 0.3 eV": 0.4, "0 to 1.5 eV": 0.74}, "shares_at_the_fermi_level_percent": {"Zr 4d": 64, "Hf 5d": 26, "N 2p": 3, "the rest": 7}, "states_at_the_fermi_level_per_eV_per_atom_of_its_element": {"Hf 5d": 0.47, "Zr 4d": 0.58, "N 2p": 0.049}}, "structure": {"cell": {"a": 3.35, "b": 4.384, "c": 9.868}, "sites": [["Hf", "2a", 0, 0, 0], ["Zr", "4i", 0, 0, 0.3449], ["N", "2d", 0.5, 0, 0.5]], "relaxed_in": "r²SCAN", "starting_structure": "a calculated one from the Alexandria database"}, "ground_state": {"method": "r²SCAN", "program": "our DFT code", "energy_above_hull_meV_per_atom": 31, "magnetic_order": "none"}, "notes_on_the_results": {"notes": ["Within 1.5 eV of the Fermi level the density of states, per eV and atom and averaged over about 0.1 eV, is highest (1.14) at −0.85 eV. It stays above half of that from −2.08 to −0.43 eV, which reaches beyond those 1.5 eV. Within 1.5 eV of the Fermi level it is lowest (0.39) at +0.15 eV.", "The remaining notes are on the crystal's structure and ground state.", "Another structure of this formula, one from Alexandria in space group Cmc2_1, lies 15 meV per atom below the crystal."]}, "run_times": {"this_property": ["Our DFT code, r²SCAN single point with density of states (4 atoms, 11×11×11 k-mesh, 21×21×21 k-mesh for the density of states): 18 s on 16 vCPUs (AMD EPYC)."]}}